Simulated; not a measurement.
{"formula": "AgBO2", "space_group": "I-42d", "property": "lattice thermal conductivity", "of": {"temperature_K": 600}, "method": {"name": "the phonons' Boltzmann equation with three-phonon, four-phonon and isotope scattering, and wave-like tunnelling between branches, on forces from r²SCAN", "program": "The DFT code, phono3py 4.13 and FourPhonon 1.3, with our own scripts for the force constants", "known_error": "In our test of r²SCAN near 300 K on 7 crystals with such strongly damped phonons, it was typically a factor of 1.4 from the measured value, and mostly too low."}, "notes": ["The crystal is taken as perfectly ordered, and any mixing of its elements on one kind of site, as in a solid solution, would usually lower the conductivity, and greatly if their masses differ widely.", "The conductivity is a mean over directions, for the perfect lattice as it is at 0 K, whether or not that survives to this temperature.", "The force constants were fitted to the forces in 140 randomly displaced supercells, with Born charges found by perturbation theory with r²SCAN.", "The strongest bonds set the cubic forces' share, which says little of a loosely held atom.", "The carriers' medians are weighted by the heat that each mode carries, and that of the free path needn't be the product of the other two. These medians follow whichever modes still carry the heat, so more scattering can raise them.", "Branches are counted from the lowest at each wavevector.", "The phonons' mesh has 1,134 wavevectors, and a listed mode's share of the heat is that of all its equivalent wavevectors together. The modes nearest Γ also stand for the longer waves that the mesh misses, so their shares, and those of the lowest frequencies, depend on the mesh. The four-phonon rates are sampled at random, so the lifetime and share of a mode that is scattered mostly that way can be far off.", "Tunnelling between branches is in the conductivity, and is left out of the shares of the heat and of the medians.", "Wavevectors q are in the reciprocal axes of the conventional cell.", "The remaining notes are on the crystal's structure and ground state.", "r²SCAN puts Cu's and Ag's filled d levels too high, so such a compound's gap is typically 0.8 to 1.5 eV too narrow, and can close."], "caution": "Some of these results are doubtful; see the notes after them.", "structure": {"cell": {"a": 4.671, "c": 6.761}, "sites": [["Ag", "4a", 0, 0, 0], ["B", "4b", 0, 0, 0.5], ["O", "8d", 0.4108, 0.25, 0.125]], "relaxed_in": "r²SCAN", "starting_structure": "a guess, made by putting other elements into a known structure and scaling its cell"}, "values": {"conductivity_W_per_m_K": 4.4, "conductivity_by_axis_W_per_m_K": {"a": 4.4, "b": 4.4, "c": 4.4}, "isotopically_pure_conductivity_W_per_m_K": 4.5, "conductivity_in_100_nm_grains_W_per_m_K": 3.8, "frequency_below_which_heat_is_carried_in_100_nm_grains_cm-1": {"50%": 225, "90%": 578}, "percent_of_heat_by_the_lowest_three_branches_in_100_nm_grains": 42, "lattice_thermal_diffusivity_mm2_per_s": 1.1, "isochoric_heat_capacity_MJ_per_m3_K": 3.94, "heat_carriers": {"median_free_path_nm": 2.5, "median_speed_km_per_s": 3.3, "median_lifetime_ps": 1.8, "percent_of_heat_capacity_that_carries_half_the_heat": 3.9}, "frequency_below_which_heat_is_carried_cm-1": {"50%": 96, "90%": 540}, "percent_of_heat_by_frequency_cm-1": {"0 to 100": 51, "100 to 200": 4, "200 to 300": 17, "300 to 400": 12, "400 to 500": 5, "500 to 600": 4, "600 to 700": 3, "over 700": 3}, "percent_of_heat_by_branch": {"1": 16, "2": 14, "3": 22, "4": 0, "5": 1, "6": 1, "7 to 24": 47}, "modes_that_carry_the_most_heat": [{"branch": 3, "at": "q = (1/9, 0, 0)", "equivalent_wavevectors": 4, "frequency_cm-1": 55, "speed_km_per_s": 6.3, "lifetime_ps": 15, "percent_of_heat": 6.4}, {"branch": 3, "at": "q = (1/9, 0, 1/7)", "equivalent_wavevectors": 8, "frequency_cm-1": 69, "speed_km_per_s": 5.5, "lifetime_ps": 9.0, "percent_of_heat": 4.6}, {"branch": 3, "at": "q = (0, 0, 1/7)", "equivalent_wavevectors": 2, "frequency_cm-1": 44, "speed_km_per_s": 5.7, "lifetime_ps": 27, "percent_of_heat": 3.9}, {"branch": 3, "at": "q = (1/9, 1/9, 0)", "equivalent_wavevectors": 4, "frequency_cm-1": 71, "speed_km_per_s": 5.3, "lifetime_ps": 11, "percent_of_heat": 2.7}, {"branch": 1, "at": "q = (1/9, 0, 0)", "equivalent_wavevectors": 4, "frequency_cm-1": 24, "speed_km_per_s": 2.8, "lifetime_ps": 22, "percent_of_heat": 1.8}, {"branch": 1, "at": "q = (1/9, 0, 1/7)", "equivalent_wavevectors": 8, "frequency_cm-1": 33, "speed_km_per_s": 2.6, "lifetime_ps": 15, "percent_of_heat": 1.8}, {"branch": 2, "at": "q = (1/9, 0, 1/7)", "equivalent_wavevectors": 8, "frequency_cm-1": 36, "speed_km_per_s": 3.1, "lifetime_ps": 10, "percent_of_heat": 1.7}, {"branch": 3, "at": "q = (1/9, 1/9, 1/7)", "equivalent_wavevectors": 8, "frequency_cm-1": 81, "speed_km_per_s": 4.5, "lifetime_ps": 5.5, "percent_of_heat": 1.7}], "heat_capacity_weighted_anharmonic_linewidth_percent_of_frequency": 4.6, "cubic_forces_at_classical_thermal_displacements_percent_of_harmonic": 19, "four_phonon_percent_of_heat_carrying_phonons_scattering": 18, "tunnelling_percent_of_conductivity": 19}, "ground_state": {"method": "r²SCAN", "program": "dft", "energy_above_hull_meV_per_atom": 133, "magnetic_order": "none"}, "notes_on_the_results": {"notes": ["The conductivity would be 21% higher without four-phonon scattering, and unchanged in the relaxation-time approximation.", "Our own correction for the longest sound waves, which phono3py's mesh samples poorly, gives 9% of the conductivity.", "The grains' walls are taken to scatter every phonon. The conductivity in grains includes 0.83 W/(m K) of tunnelling, which was calculated again with the walls' scattering added to the modes' widths.", "Tunnelling isn't calculated again for the mean values without four-phonon scattering and with one isotope of each element, but is held at 0.83 W/(m K).", "By the fitted force constants, the lowest optical mode at Γ is 108 cm⁻¹, moving the atoms mostly perpendicular to c, with 88% of its kinetic energy on Ag and 12% on O; and the lowest mode of the waves that double the cell, at the zone-boundary point q = (0, 0, 1), is 67 cm⁻¹, moving the atoms mostly perpendicular to c, with 83% of its kinetic energy on Ag and 16% on O. A mode can be low because its atoms are heavy, so these shares needn't show which atom is held most loosely.", "At 600 K its phonons are strongly damped. Heat then also shifts their frequencies, which is left out, and can change the value by a third or more.", "A separate calculation of its harmonic spectrum, by frozen waves, found no imaginary mode at its own wavevectors.", "The remaining notes are on the crystal's structure and ground state.", "The crystal's relaxation moved far from the starting structure.", "Another structure of this formula, one from the Materials Project in space group Pbcn, lies 133 meV per atom below the crystal."]}, "run_times": {"this_property": ["Drawing of randomly displaced supercells: 1 s on 4 vCPUs (Intel Xeon).", "r²SCAN single point, 130 runs: from 9 s (24 atoms, 24 k-points) to 21 s (40 atoms, 16 k-points) on 4 vCPUs (AMD EPYC), summing to 32 min.", "r²SCAN single point, 14 runs: from 6 s (32 atoms, 32 k-points) to 16 s (40 atoms, 50 k-points) on 16 vCPUs (AMD EPYC), summing to 2.0 min.", "r²SCAN DFPT permittivity and Born charges with their ground state (8 atoms, 200 k-points, further k-points of its own for the field's response): 29 s on 4 vCPUs (AMD EPYC).", "phono3py and FourPhonon, phonon Boltzmann transport with three-phonon scattering and randomly sampled four-phonon processes, after a fit of force constants to given forces (8 atoms, 1,134 three-phonon q-points): 2.5 min on 16 vCPUs (AMD EPYC).", "Together these used 3.4 vCPU-hours."]}}